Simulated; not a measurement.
{"formula": "BaVS3", "space_group": "Cc", "property": "refractive index and optical absorption", "method": {"name": "r²SCAN by independent particles, moved to HSE06's gap, without excitons, local fields, phonons or spin–orbit coupling", "program": "dft", "known_error": "We have no test on magnets, and in our tests on 54 other crystals with direct gaps over 1.2 eV, it missed the refractive index measured below the gap by 3% on average."}, "notes": ["HSE06 can open a false gap in a magnetic chalcogenide, pnictide or intermetallic compound of V, Cr, Fe, Co or Ni that is really a metal, or make a real gap far too wide: in one of our tests three times the measured one.", "The onsets share the error of HSE06's gap. In our tests on 44 magnetic insulators of 3d metals, HSE06 missed the measured gap, mostly an edge of absorption, by 0.7 eV on average, and was usually too wide.", "The remaining notes are on the crystal's structure and ground state.", "r²SCAN can choose the wrong magnetic order, or give one to a crystal that really has none."], "caution": "Some of these results are doubtful; see the notes after them.", "values": {"refractive_index_at_long_wavelengths": 2.6, "electronic_permittivity": 6.78, "refractive_index_at_589_nm": 3.05, "refractive_index_at_589_nm_by_polarisation": {"nearly perpendicular to the bc plane": 2.79, "along b": 3.1, "at 4° from c": 3.24}, "birefringence_at_long_wavelengths": 0.258, "birefringence_at_589_nm": 0.45, "abbe_number": null, "onset_of_direct_absorption_at_1_per_μm_eV": 2.19, "onset_above_band_gap_eV": 0.09, "onset_of_direct_absorption_at_10_per_μm_eV": 2.31, "direct_absorption_at_589_nm_per_μm": 0.13, "efficiency_of_an_ideal_solar_cell_0.5_μm_thick_by_direct_absorption_percent": 18.6}, "structure": {"cell": {"a": 6.882, "b": 11.819, "c": 5.922, "beta": 99.84}, "sites": [["Ba", "4a", 0, 0.1703, 0], ["V", "4a", 0.0161, 0.457, 0.6855], ["S", "4a", 0.017, 0.2975, 0.5146], ["S", "4a", 0.2461, 0.4381, 0.0302], ["S", "4a", 0.2834, 0.0593, 0.4337]], "relaxed_in": "r²SCAN", "starting_structure": "a calculated one from the Materials Project"}, "ground_state": {"method": "r²SCAN", "program": "dft", "energy_above_hull_meV_per_atom": 6, "magnetic_order": "ferromagnetic"}, "notes_on_the_results": {"notes": ["Every transition is moved up by 1.37 eV, which makes the least direct gap 2.10 eV, as in HSE06. That is also its band gap.", "The transition across r²SCAN's least direct gap, at Γ, is weak: its Kane energy 2|p|²/m is 0.02 eV, as a mean over polarisations. The first transition at that point whose mean Kane energy is 1 eV or more lies 2.41 eV higher.", "Some polarisation reaches 1 per μm at 2.15 eV, and at 2.23 eV all of them do, a spread of 0.08 eV. The first polarisation lies at 19° from a and the last at 23° from c, 85° apart.", "Up to 9 eV, the mean ε₂, smoothed, has peaks of 3.6 at 2.5 eV, 8.8 at 4.4 eV and 7.4 at 5.8 eV.", "Light of 589 nm lies above the direct gap, so the index there is the real part of a complex one, which we haven't tested and which can change fast with the wavelength. The mean index doesn't rise from 656 nm to 486, where it is 2.87 and 2.77, so it has no Abbe number.", "Sunlight (AM1.5G) offers 12.5 mA/cm² above the band gap of 2.10 eV, of which a film 500 nm thick on a mirror, with no reflection at its front, absorbs 11.2. With only the radiative loss of a perfect absorber with that gap, a film's efficiency would be 18.6%. That is as uncertain as the absorption near the edge.", "The shift exceeds the gap that it corrects, so the strength of the absorption near the edge is uncertain. Where that absorption is strong, the index is uncertain too, even at long wavelengths. In a magnet one shift for all transitions is crude, and those within an ion's own shell, which colour many such crystals, are missing.", "The remaining notes are on the crystal's structure and ground state.", "The crystal's relaxation began in space group C222_1 with 10 atoms in the primitive cell, and didn't keep that symmetry.", "Without a U, the gap in r²SCAN of a compound with moments on an open d shell can be several times too narrow."]}, "run_times": {"this_property": ["HSE06 single point with band energies (10 atoms, 36 k-points, bands at 10 k-points, spin-polarised): 63 s on 16 vCPUs (AMD EPYC).", "r²SCAN single point with independent-particle optics, 2 runs (10 atoms, 210 k-points, spin-polarised): 56 s (1 k-point for the optics, 36 empty bands) and 12 min (65 empty bands) on 16 vCPUs (AMD EPYC).", "Together these used 3.7 vCPU-hours."]}}